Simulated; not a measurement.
{"property": "how strain changes a hop's barrier", "host": "SiGe ordered as zinc blende", "formula": "SiGe", "defect": "an interstitial vanadium", "symbol": "V_i", "method": "Plane-wave PAW DFT, in a supercell of 256 sites with one k-point away from Γ, Gaussian smearing of 0.01 eV and no symmetry, at 0 K and without vibrations, dispersion or spin–orbit coupling. The starts are the lowest form and the highest saddle of the lowest path for long-range travel that a search with elastic bands had found in r²SCAN, without strain and with an older build. r²SCAN relaxed the atoms to 0.005 eV/Å without strain, and to 0.01 at each strain of the series. The saddle, to twice those forces, came from a minimum-mode search that tested its curvature and order once but not its ends, and was mostly followed by relaxations across that mode and our own Newton steps along it. HSE06 and PBEsol each moved the atoms again, without strain. Each method has its own lattice and elastic constants, and its cutoff's middle is 450 eV in r²SCAN, 390 eV in HSE06 and 390 eV in PBEsol. Each relaxed cell was searched for lower electronic states, with an open shell's net spin held. A strained one starts from the unstrained structure and magnetic order, so another form may come lower under strain. Dipoles come from the stress less the perfect supercell's, averaged over the defect's own symmetry. Charged formation energies have Kumagai and Oba's correction, with r²SCAN's static permittivity and its slope in the strain. Their dipoles take the band edge's own slope, in place of the program's estimated offset. A barrier is a plain difference of energies.", "known_error": "This kind missed its check against measurements. The main methods missed five measured migration volumes, all small, by 93% of their mean size on average. Only one was in a host with a gap, germanium, where r²SCAN has the right sign but over twice the size. No saddle's anisotropy was checked. A migration volume can depend on the supercell's size, mostly in oxides and Ge. In r²SCAN a larger supercell changed 13 of 77 migration volumes by over 10% and 0.5 Å³, with a median of 19% among those. Ten of them were among the 32 in oxides, and two among the five in Ge.", "definitions": "Strain and stress are positive in tension. The conventional cell's a lies along x and its b in the plane of x and y, and tensors are listed as xx, yy, zz, yz, xz and xy. The elastic dipole is minus the formation energy's slope in the strain, with the atoms' chemical potentials fixed. The relaxation volume is that energy's slope in the pressure, where 1 Å³ is 6.24 meV/GPa. It's the crystal's change of volume at a fixed number of sites. An atom's listed neighbours are only its nearest, and may leave out bonds that are over about a tenth longer. A charged defect's values depend on where its electrons go, and have the Fermi level tied to the valence band's top unless they name the conduction band. Where a strain splits either edge, dipoles and slopes take its mean. The barrier is the saddle's energy over the lowest form's, which needn't lie beside it, and leaves out the defect's formation. The migration dipole is the saddle's less the mean over the lowest form's orientations, and a positive migration volume means that pressure raises the barrier. Under biaxial strain the crystal is a film on the named plane with a free face, and under uniaxial stress a bar along the named direction with free sides, both by linear elasticity. Slopes are for the printed orientation under each equivalent plane or direction. The series takes at each sign the one that lowers the energy most, as if the defect could turn, and does so for the form and the saddle separately, so it gives the easiest copy of this hop, which needn't be enough for long-range travel. The barrier's slopes hold only while a strain splits the lowest form's orientations by less than kT.", "notes": ["This charge needn't be the stable one at a given Fermi level.", "In PBEsol the program doubted the state or energy of the saddle (changed_orbitals)."], "host_crystal": {"space_group": "F-43m", "a_b_c_Å": {"r²SCAN": [5.547, 5.547, 5.547], "HSE06": [5.551, 5.551, 5.551], "PBEsol": [5.54, 5.54, 5.54]}, "volume_per_atom_Å3": {"r²SCAN": 21.33, "HSE06": 21.38, "PBEsol": 21.25}, "bulk_modulus_GPa": {"r²SCAN": 84, "HSE06": 85, "PBEsol": 81}, "elastic_constants_in_r²SCAN_GPa": {"C11": 149, "C12": 52, "C44": 77}, "band_gap_eV": {"r²SCAN": 0.77, "HSE06": 1.1, "PBEsol": 0.46}, "gap_under_pressure_meV_per_GPa": {"r²SCAN": -17.5, "HSE06": -17.6, "PBEsol": -19.4}}, "lowest_form": {"charge": 2, "net_spin_μB": 3, "structure_in_r²SCAN": {"point_group_within_0.04_Å": "-43m", "in_words": "One V lies between the sites, with 4 Si at 2.50 Å and 6 Ge at 2.82 Å. The largest moments, in μB, are 2.15 on V.", "nearest_atoms_Å": ["V 0.00 0.00 0.00", "Si 1.45 -1.45 -1.45", "Si -1.45 1.45 -1.45", "Si -1.45 -1.45 1.45", "Si 1.45 1.45 1.45", "Ge 0.00 -2.82 0.00", "Ge 2.82 0.00 0.00", "Ge -2.82 0.00 0.00", "Ge 0.00 2.82 0.00", "Ge 0.00 0.00 2.82", "Ge 0.00 0.00 -2.82"]}, "Bader_charges_and_volumes_in_r²SCAN": "V +0.99 e and 11.9 Å³; the perfect host's Ge -0.35 e and 23.4 Å³; the perfect host's Si +0.35 e and 19.2 Å³", "elastic_dipole_eV": {"r²SCAN": [5.5, 5.5, 5.5, 0.0, 0.0, 0.0], "HSE06": [5.8, 5.8, 5.8, 0.0, 0.0, 0.0], "PBEsol": [4.1, 4.1, 4.1, 0.0, 0.0, 0.0]}, "relaxation_volume_Å3": {"r²SCAN": 10.4, "HSE06": 10.8, "PBEsol": 8.1}, "relaxation_volume_with_the_Fermi_level_at_the_conduction_band_Å3": {"r²SCAN": 4.8, "HSE06": 5.2, "PBEsol": 1.9}}, "saddle": {"charge": 2, "net_spin_μB": 3, "structure_in_r²SCAN": {"point_group_within_0.04_Å": "m", "in_words": "One V lies between the sites, with 3 Si at 2.43 to 2.47 Å and 3 Ge at 2.45 to 2.52 Å. The largest moments, in μB, are 2.23 on V, 0.11 on Si, 0.11 on Si and 0.10 on Ge.", "nearest_atoms_Å": ["V 0.00 0.00 0.00", "Si -0.74 -0.74 2.20", "Ge 0.71 0.71 -2.23", "Si 2.22 -0.82 -0.69", "Si -0.82 2.22 -0.69", "Ge -2.29 0.77 0.72", "Ge 0.77 -2.29 0.72"]}, "Bader_charges_and_volumes_in_r²SCAN": "V +0.96 e and 12.5 Å³", "elastic_dipole_eV": {"r²SCAN": [9.7, 9.7, 10.7, -0.7, -0.7, -1.7], "HSE06": [9.9, 9.9, 10.9, -0.9, -0.9, -2.0], "PBEsol": [9.4, 9.4, 9.4, 1.1, 1.1, 1.1]}, "relaxation_volume_Å3": {"r²SCAN": 19.1, "HSE06": 19.2, "PBEsol": 18.6}, "relaxation_volume_with_the_Fermi_level_at_the_conduction_band_Å3": {"r²SCAN": 13.5, "HSE06": 13.6, "PBEsol": 12.4}}, "hop": {"largest_moves_between_its_ends": "V by (-1.4, -1.4, -1.4) Å", "barrier_eV": {"r²SCAN": 1.45, "HSE06": 1.43, "PBEsol": 1.36}, "migration_dipole_eV": {"r²SCAN": [4.3, 4.3, 5.2, -0.7, -0.7, -1.7], "HSE06": [4.1, 4.1, 5.1, -0.9, -0.9, -2.0], "PBEsol": [5.3, 5.3, 5.3, 1.1, 1.1, 1.1]}, "migration_volume_Å3": {"r²SCAN": 8.7, "HSE06": 8.4, "PBEsol": 10.5}, "slopes_of_the_barrier": {"meV_per_%_of_biaxial_strain": {"(0 0 1)": {"r²SCAN": -49, "HSE06": -46, "PBEsol": -66}, "(0 1 0), (1 0 0)": {"r²SCAN": -65, "HSE06": -63, "PBEsol": -66}}, "meV_per_%_of_strain_under_uniaxial_stress": {"[1 1 0]": {"r²SCAN": -6, "HSE06": -2, "PBEsol": -43}, "[1 -1 0]": {"r²SCAN": -41, "HSE06": -43, "PBEsol": -20}, "[1 0 -1], [0 1 -1]": {"r²SCAN": -39, "HSE06": -40, "PBEsol": -20}, "[0 1 1], [1 0 1]": {"r²SCAN": -24, "HSE06": -21, "PBEsol": -43}}}, "classical_rates_with_an_assumed_prefactor_of_1e13_per_s": {"at_400_°C": {"log10_of_hops_per_s": {"r²SCAN": 2.2, "HSE06": 2.3, "PBEsol": 2.8}, "factor_at_1_GPa_of_pressure": {"r²SCAN": 0.39, "HSE06": 0.41, "PBEsol": 0.32}, "range_of_the_methods_in_decades": 0.6}, "at_1000_°C": {"log10_of_hops_per_s": {"r²SCAN": 7.3, "HSE06": 7.3, "PBEsol": 7.6}, "factor_at_1_GPa_of_pressure": {"r²SCAN": 0.61, "HSE06": 0.62, "PBEsol": 0.55}, "range_of_the_methods_in_decades": 0.3}}}, "agreement_of_the_methods": "Each of the defect's volumes and slopes has 3 methods. Of the 11 that aren't close to zero, they agree on every sign, and their range is a median 30% of the largest size.", "series_in_r²SCAN": {"hydrostatic_pressure": {"volume_change_%": [-1.5, 0.0, 1.5], "pressure_GPa": [1.31, 0.0, -1.22], "lowest_form": {"mean_distance_from_V_to_its_4_nearest_Si_Å": [2.493, 2.503, 2.512]}, "saddle": {"mean_distance_from_V_to_its_3_nearest_Si_Å": [2.445, 2.455, 2.466]}, "barrier_eV": [1.516, 1.447, 1.379]}, "biaxial_strain_on_(0 0 1)_unless_another_is_named": {"strain_%": [-2.0, -1.0, 0.0, 1.0, 2.0], "stress_GPa": [-3.53, -1.7, 0.0, 1.59, 3.07], "volume_change_per_unit_strain": 1.3, "lowest_form": {"mean_distance_from_V_to_its_4_nearest_Si_Å": [2.486, 2.494, 2.503, 2.511, 2.519]}, "saddle": {"plane": ["(0 0 1)", "(0 0 1)", null, "(0 1 0)", "(0 1 0)"], "mean_distance_from_V_to_its_3_nearest_Si_Å": [2.437, 2.446, 2.455, 2.464, 2.473]}, "barrier_eV": [1.52, 1.49, 1.447, 1.377, 1.298]}, "uniaxial_stress_along_[1 1 0]_unless_another_is_named": {"strain_%": [-1.0, 0.0, 1.0], "stress_GPa": [-1.63, 0.0, 1.55], "volume_change_per_unit_strain": 0.63, "lowest_form": {"mean_distance_from_V_to_its_4_nearest_Si_Å": [2.499, 2.503, 2.507]}, "saddle": {"direction": ["[1 1 0]", null, "[1 -1 0]"], "mean_distance_from_V_to_its_3_nearest_Si_Å": [2.455, 2.455, 2.463]}, "barrier_eV": [1.449, 1.447, 1.404]}}, "run_times": ["r²SCAN relaxation and search for lower states of the perfect supercell, in the DFT code (256 atoms): 131 s on 32 vCPUs (AMD EPYC).", "r²SCAN relaxation and search for lower states, in the DFT code (257 atoms): 609 s on 32 vCPUs (Intel Xeon).", "r²SCAN relaxations and searches for lower states under strain of the perfect supercell, in the DFT code, 5 runs (256 atoms): 213 to 448 s each on 32 vCPUs (AMD EPYC).", "r²SCAN relaxations and searches for lower states under strain, in the DFT code (257 atoms): 2,481 s on 32 vCPUs (Intel Xeon).", "r²SCAN saddle search and search for lower states, in the DFT code (257 atoms): 4,252 s on 32 vCPUs (Intel Xeon).", "r²SCAN saddle searches and searches for lower states under strain, in the DFT code (257 atoms): 5,051 s on 32 vCPUs (Intel Xeon).", "HSE06 relaxation and search for lower states of the perfect supercell, in the DFT code (256 atoms): 55 s on one H200.", "HSE06 relaxation and search for lower states, in the DFT code (257 atoms): 1,634 s on 32 vCPUs (AMD EPYC).", "HSE06 saddle search and search for lower states, in the DFT code (257 atoms): 6,572 s on 32 vCPUs (Intel Xeon).", "PBEsol relaxation and search for lower states of the perfect supercell, in the DFT code (256 atoms): 169 s on 16 vCPUs (AMD EPYC).", "PBEsol relaxation and search for lower states, in the DFT code (257 atoms): 496 s on 16 vCPUs (Intel Xeon 6975P-C).", "PBEsol saddle search and search for lower states, in the DFT code (257 atoms): 2,404 s on 16 vCPUs (AMD EPYC)."]}